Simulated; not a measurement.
{"formula": "Sb8Se9S3", "space_group": "P-1", "property": "Seebeck coefficient against doping and temperature", "of": {"carriers": "electrons"}, "method": {"name": "Boltzmann equation at a constant relaxation time, on r²SCAN's bands with spin–orbit coupling and without rVV10", "program": "The DFT code and BoltzTraP2 26.3.1"}, "notes": ["BoltzTraP2 interpolated the bands from 383 k-points that symmetry leaves distinct, and misses further points near the edges by about 2 meV.", "Each mass is that of one parabolic band with as many electrons and the same conductivity or Seebeck coefficient. Those are of the electrons alone, and count the undoped crystal's own among them.", "While one sign of carrier conducts, the coefficient depends on how the relaxation time changes with energy, and not on its length. The second set of values has scattering in proportion to the density of states, which in doped crystals missed measurements by more, nearly always falling short, and sometimes had the wrong sign.", "The highest power factor is sought among the dopings of 10¹⁷ to 10²¹ per cm³ that give the coefficient the carriers' own sign, and leave the Fermi level within 0.5 eV of the gap.", "Doping only moves the Fermi level in the static crystal's bands, which is crude at 10²¹ per cm³. Phonon drag and polarons are left out, and whether the crystal can be so doped or so heated isn't calculated.", "The remaining notes are on the crystal's structure and ground state.", "Without spin–orbit coupling, a narrow gap in r²SCAN+rVV10 of a compound of Sb, Te, Hg or Tl can be too wide as well as too narrow."], "caution": "Some of these results are doubtful; see the notes after them.", "values": {"net_doping_per_cm3": [1e+18, 1e+19, 1e+20, 1e+21], "seebeck_coefficient_microvolt_per_K": {"300 K": [-501, -304, -121, -22], "600 K": [-580, -382, -190, -45], "900 K": [-599, -428, -234, -67]}, "seebeck_coefficient_with_scattering_by_density_of_states_microvolt_per_K": {"300 K": [-456, -264, -90, 13], "600 K": [-534, -336, -144, 6], "900 K": [-565, -378, -182, -10]}, "seebeck_coefficient_by_axis_microvolt_per_K": {"best conducting": {"300 K": [-504, -307, -122, -16], "600 K": [-580, -382, -190, -31], "900 K": [-605, -424, -229, -49]}, "second": {"300 K": [-496, -301, -123, -52], "600 K": [-579, -382, -191, -88], "900 K": [-569, -441, -250, -112]}, "third": {"300 K": [-469, -273, -103, -39], "600 K": [-574, -378, -198, -100], "900 K": [-583, -460, -275, -147]}}, "conductivity_over_relaxation_time_1e18_per_ohm_m_s": {"300 K": [0.06, 0.6, 5.6, 32], "600 K": [0.052, 0.52, 4.9, 29], "900 K": [0.047, 0.43, 4.1, 26]}, "conductivity_over_relaxation_time_by_axis_1e18_per_ohm_m_s": {"best conducting": {"300 K": [0.15, 1.4, 14, 77], "600 K": [0.13, 1.3, 12, 68], "900 K": [0.11, 1.0, 9.9, 58]}, "second": {"300 K": [0.027, 0.27, 2.5, 14], "600 K": [0.023, 0.23, 2.2, 15], "900 K": [0.022, 0.2, 1.9, 14]}, "third": {"300 K": [0.0089, 0.086, 0.63, 4.7], "600 K": [0.0065, 0.064, 0.57, 4.7], "900 K": [0.0063, 0.057, 0.54, 5.0]}}, "undoped_seebeck_coefficient_microvolt_per_K": {"600 K": -527, "900 K": -399}, "undoped_seebeck_coefficient_with_scattering_by_density_of_states_microvolt_per_K": {"600 K": -826, "900 K": -576}, "undoped_seebeck_coefficient_by_axis_microvolt_per_K": {"best conducting": {"600 K": -765, "900 K": -532}, "second": {"600 K": 38, "900 K": -50}, "third": {"600 K": 126, "900 K": -39}}, "undoped_conductivity_over_relaxation_time_1e18_per_ohm_m_s": {"600 K": 0.00023, "900 K": 0.014}, "undoped_conductivity_over_relaxation_time_by_axis_1e18_per_ohm_m_s": {"best conducting": {"600 K": 0.0005, "900 K": 0.029}, "second": {"600 K": 0.00015, "900 K": 0.0086}, "third": {"600 K": 4.8e-05, "900 K": 0.0026}}, "undoped_carriers_of_each_sign_per_cm3": {"600 K": 3400000000000000.0, "900 K": 2.4e+17}, "fermi_level_above_the_conduction_band_bottom_eV": {"300 K": [-0.09, -0.03, 0.06, 0.29], "600 K": [-0.23, -0.11, 0.03, 0.27], "900 K": [-0.39, -0.22, -0.03, 0.25]}, "conductivity_mass_in_electron_masses": {"300 K": [0.47, 0.47, 0.5, 0.88], "600 K": [0.54, 0.54, 0.57, 0.96], "900 K": [0.65, 0.65, 0.69, 1.1]}, "seebeck_mass_in_electron_masses": {"300 K": [1.1, 1.1, 0.99, 0.74], "600 K": [0.98, 0.97, 0.95, 0.75], "900 K": [0.94, 0.94, 0.92, 0.76]}, "highest_power_factor_over_relaxation_time_1e10_W_per_m_K2_s": {"300 K": 8.7, "600 K": 18, "900 K": 25}, "doping_at_that_power_factor_per_cm3": {"300 K": 6e+19, "600 K": 1e+20, "900 K": 2e+20}, "seebeck_coefficient_at_that_power_factor_microvolt_per_K": {"300 K": -158, "600 K": -167, "900 K": -176}, "gap_of_these_bands_eV": 1.11}, "structure": {"cell": {"a": 7.898, "b": 11.54, "c": 12.559, "alpha": 90.37, "beta": 108.2, "gamma": 90.02}, "sites": [["Sb", "2i", 0.0493, 0.0288, 0.3581], ["Sb", "2i", 0.1053, 0.171, 0.9699], ["Sb", "2i", 0.1381, 0.6721, 0.5292], ["Sb", "2i", 0.1985, 0.5413, 0.1464], ["Sb", "2i", 0.3139, 0.4683, 0.8601], ["Sb", "2i", 0.3562, 0.3255, 0.4668], ["Sb", "2i", 0.3852, 0.8298, 0.0282], ["Sb", "2i", 0.4452, 0.9642, 0.6465], ["Se", "2i", 0.0241, 0.306, 0.7915], ["Se", "2i", 0.0596, 0.4459, 0.3689], ["Se", "2i", 0.098, 0.6306, 0.9469], ["Se", "2i", 0.2277, 0.8086, 0.7103], ["Se", "2i", 0.2669, 0.1867, 0.2876], ["Se", "2i", 0.3109, 0.0521, 0.8715], ["Se", "2i", 0.3503, 0.8682, 0.4486], ["Se", "2i", 0.4382, 0.5566, 0.6272], ["Se", "2i", 0.4806, 0.6962, 0.2111], ["S", "2i", 0.1478, 0.1194, 0.5452], ["S", "2i", 0.1834, 0.9383, 0.1169], ["S", "2i", 0.3996, 0.382, 0.0477]], "relaxed_in": "r²SCAN+rVV10", "starting_structure": "an ordered model of a disordered alloy, made by putting other elements into a structure from the Materials Project or the Crystallography Open Database and relaxing it with the learned potential PET-OMat"}, "ground_state": {"method": "r²SCAN+rVV10", "program": "dft", "energy_above_hull_meV_per_atom": 3, "magnetic_order": "none"}, "notes_on_the_results": {"notes": ["The undoped crystal's own electrons and holes change the coefficient by 10 μV/K or more up to 10¹⁸ per cm³ at 900 K, and the second set's often at heavier doping and lower temperature too. Those values hang on the gap, and on giving electrons and holes the same relaxation time. r²SCAN usually makes a gap too narrow. In the DFT code and without spin–orbit coupling, HSE06 gives these bands a gap of 1.48 eV.", "The bands have a gap of 1.11 eV, against a gap of 1.18 eV without spin–orbit coupling.", "Within 0.3 eV of their bottom, the conduction bands have minima at a point near k = (0, 0.31, −0.03) (2 valleys), at the zone-boundary point k = (0, 0.5, 0) (one valley, 0.10 eV higher), at the zone-boundary point k = (0.5, 0, 0) (one valley, 0.22 eV higher), at the zone-boundary point k = (0.5, 0, −0.5) (one valley, 0.27 eV higher) and further off at other points. Here k is in the reciprocal axes of the conventional cell. Valleys with a barrier of under 15 meV between them count as one.", "The undoped values hang on the gap, and the coefficient above all on the assumption that electrons and holes have the same relaxation time. At 600 K they hold only for a perfect crystal, since a real one's defects can outnumber so few carriers. At 600 K the coefficient can be tens of μV/K off, since the sums count no state over 18 kT from the Fermi level. At 300 K the gap is too wide for the sums to give them.", "The values without an axis are for grains of all orientations side by side. In so low a symmetry the axes are the conductivity's principal ones, which are found anew at each doping and temperature. It can conduct under 5% as well along the third as it does at best, so the coefficient there is of little use, and a few carriers of the other sign can set it."], "on_the_method": {"known_error": "In our only tests with gaps over 1 eV in r²SCAN, on three oxides and TiCoSb, whose gaps reach 2.2 eV, it fell short of all 14 measured coefficients, typically by a third."}}, "run_times": {"this_property": ["r²SCAN single point, 2 runs (40 atoms): 44 s (12 k-points) and 79 s (40 k-points) on 4 vCPUs.", "r²SCAN single point with band energies, 3 runs (40 atoms, 12 k-points): from 31 s (bands at 28 k-points) to 71 s (bands at 29 k-points) on 16 vCPUs, summing to 2.6 min.", "r²SCAN single point with band energies (40 atoms, 12 k-points, bands at 15 k-points): 45 s on 4 vCPUs (AMD EPYC 9R45).", "r²SCAN+SOC single point with band energies, 7 runs (40 atoms, 12 k-points): from 2.3 min (bands at 22 k-points) to 5.2 min (bands at 63 k-points) on 16 vCPUs, summing to 31 min.", "BoltzTraP2, band interpolation and Boltzmann transport (40 atoms, 29 bands, 383 irreducible k-points): 6 s on 4 vCPUs (AMD EPYC).", "BoltzTraP2, band interpolation and search for valleys (40 atoms, 29 bands, 383 irreducible k-points): 4 s on 4 vCPUs (AMD EPYC).", "Together these used 9.1 vCPU-hours."]}}